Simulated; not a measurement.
{"formula": "Mg2Pd3Ga9", "space_group": "C2/c", "property": "relaxed structure and formation energy", "method": {"name": "r²SCAN", "program": "dft", "known_error": "On alloys and other crystals with few anions or none in our tests, it missed measured formation enthalpies by 0.05 eV per atom and volumes by 1.5% on average. Its competing phases and elements may have used any of our builds. Put on one zero, their energies agreed within 0.13 meV per atom in nine of ten, but about one magnetic run in fifty ended in another state."}, "notes": ["The hull is built from a list of measured and predicted phases of these elements, in the same method. Most of those were relaxed by a learned potential and then loosely by DFT, which in a few left the potential's cell as it was.", "In our tests the cohesive energies of 22 transition metals missed by 0.4 eV per atom on average, and a compound carries its elements' errors in proportion.", "The states at the Fermi level are averaged over about 0.1 eV.", "A label such as Pd1 counts that element's sites, in the structure's order.", "The formation energy is relative to hcp Mg, fcc Pd (ferromagnetic in r²SCAN, unlike the real metal; the moments lower that metal by about 10 meV per Pd atom) and α-Ga.", "Our list of phases has no other structure of this formula, so none was compared."], "structure": {"cell": {"a": 13.096, "b": 7.066, "c": 11.354, "beta": 115.43}, "sites": [["Mg", "8f", 0.1933, 0.0514, 0.2493], ["Pd", "4c", 0.25, 0.25, 0], ["Pd", "8f", 0.1129, 0.2507, 0.5619], ["Ga", "4e", 0, 0.2553, 0.25], ["Ga", "8f", 0.0573, 0.0592, 0.9238], ["Ga", "8f", 0.0923, 0.3866, 0.0719], ["Ga", "8f", 0.1001, 0.3249, 0.7679], ["Ga", "8f", 0.2033, 0.396, 0.4206]], "relaxed_in": "r²SCAN", "before_relaxation": {"source": "a calculated one from the Alexandria database", "space_group": "C2/c", "cell": {"a": 13.326, "b": 7.105, "c": 11.571, "beta": 115.9}, "sites": [["Mg", "8f", 0.1939, 0.0533, 0.2476], ["Pd", "4c", 0.25, 0.25, 0], ["Pd", "8f", 0.1153, 0.2516, 0.5654], ["Ga", "4e", 0, 0.2585, 0.25], ["Ga", "8f", 0.0577, 0.0556, 0.9244], ["Ga", "8f", 0.092, 0.3838, 0.0708], ["Ga", "8f", 0.1, 0.3221, 0.7685], ["Ga", "8f", 0.2025, 0.3954, 0.4216]]}}, "values": {"formation_energy_eV_per_atom": -0.326, "energy_above_hull_meV_per_atom": 46, "cohesive_energy_eV_per_atom": 3.27, "band_gap_eV": 0.0, "states_at_fermi_level_per_eV_per_atom": 0.29, "unenhanced_sommerfeld_coefficient_mJ_per_K2_per_mol_of_atoms": 0.68, "density_g_per_cm3": 6.97, "volume_Å3_per_atom": 16.95, "magnetic_order": "none", "dimensions_of_bonding": 3, "is_polar": false, "nearest_neighbours_Å": {"Ga–Ga": 2.47, "Pd–Ga": 2.47, "Mg–Pd": 2.88}, "neighbours": {"Mg": "3 Pd (2 at 2.88 and 1 at 3.37 Å) and 11 Ga at 2.91 to 3.41 Å", "Pd1": "8 Ga at 2.58 to 2.70 Å and 2 Mg at 3.37 Å", "Pd2": "8 Ga (7 at 2.47 to 2.67 and 1 at 3.20 Å) and 2 Mg at 2.88 Å", "Ga1": "8 Ga at 2.72 to 3.21 Å, 2 Mg at 2.92 Å and 2 Pd at 3.20 Å", "Ga2": "3 Pd (1 at 2.61, 1 at 2.66 and 1 at 2.67 Å), 6 Ga at 2.78 to 3.09 Å and 3 Mg (1 at 3.12, 1 at 3.28 and 1 at 3.34 Å)", "Ga3": "3 Pd (1 at 2.58, 1 at 2.64 and 1 at 2.70 Å), 5 Ga at 2.77 to 3.09 Å and 2 Mg at 2.91 and 3.02 Å", "Ga4": "2 Pd at 2.47 and 2.58 Å, 6 Ga at 2.47 to 3.21 Å and 2 Mg at 2.93 and 2.97 Å", "Ga5": "3 Pd (1 at 2.55, 1 at 2.58 and 1 at 2.64 Å), 5 Ga (3 at 2.59 to 2.72 and 2 at 3.09 Å) and 3 Mg (1 at 3.00, 1 at 3.08 and 1 at 3.41 Å)"}, "shortest_distances_of_other_pairs_Å": {"Mg–Mg": 3.83}, "lowest_mixture_of_other_formulas": [{"formula": "MgPdGa2", "space_group": "Cmcm", "share_of_atoms": 0.571, "formation_energy_eV_per_atom": -0.476, "structure_is_from": "OQMD"}, {"formula": "Pd3Ga7", "space_group": "Im-3m", "share_of_atoms": 0.238, "formation_energy_eV_per_atom": -0.418, "structure_is_from": "the Materials Project"}, {"formula": "Ga", "share_of_atoms": 0.191}], "energy_above_that_mixture_meV_per_atom": 46}, "notes_on_the_results": {"notes": ["DFT reaches this structure both by itself and after a learned potential has taken the relaxation's first steps. No distortion of lower symmetry was looked for, except any that an order of spins or orbitals brings, so the crystal may be unstable against one.", "No moments survive from a start with parallel spins."]}, "run_times": {"relaxation_and_ground_state": ["The learned potential PET-MAD, first guess at the structure, which DFT may not use (28 atoms): 11 s on 4 vCPUs (Intel Xeon).", "r²SCAN single point, 5 runs (28 atoms): from 18 s (24 k-points, spin-polarised) to 34 s (200 k-points) on 16 vCPUs (Intel Xeon), summing to 2.0 min.", "r²SCAN relaxation, 3 runs (28 atoms): from 20 s (30 k-points, 5 steps) to 1.9 min (200 k-points, 7 steps) on 16 vCPUs (Intel Xeon), summing to 3.9 min.", "r²SCAN single point with band energies (28 atoms, 98 k-points, bands at 158 k-points): 64 s on 16 vCPUs (Intel Xeon).", "Together these used 1.9 vCPU-hours."]}}